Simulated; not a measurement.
{"formula": "Zr7In", "space_group": "Fm-3m", "property": "relaxed structure and formation energy", "method": {"name": "r²SCAN", "program": "dft", "known_error": "On alloys and other crystals with few anions or none in our tests, it missed measured formation enthalpies by 0.05 eV per atom and volumes by 1.5% on average. Its competing phases and elements may have used any of our builds. Put on one zero, their energies agreed within 0.13 meV per atom in nine of ten, but about one magnetic run in fifty ended in another state."}, "notes": ["A learned potential took the relaxation's first steps, and DFT finished it. No distortion of lower symmetry was looked for, except any that an order of spins or orbitals brings, so the crystal may be unstable against one.", "The hull is built from a list of measured and predicted phases of these elements, in the same method. Most of those were relaxed by a learned potential and then loosely by DFT, which in a few left the potential's cell as it was.", "In our tests the cohesive energies of 22 transition metals missed by 0.4 eV per atom on average, and a compound carries its elements' errors in proportion.", "The states at the Fermi level are averaged over about 0.1 eV.", "A label such as Zr1 counts that element's sites, in the structure's order.", "The formation energy is relative to ω-Zr (lower in r²SCAN than its usual form) and tetragonal In.", "Our list of phases has no other structure of this formula, so none was compared."], "structure": {"cell": {"a": 9.025}, "sites": [["Zr", "4a", 0, 0, 0], ["Zr", "24d", 0, 0.25, 0.25], ["In", "4b", 0.5, 0.5, 0.5]], "relaxed_in": "r²SCAN", "before_relaxation": {"source": "a calculated one from the Alexandria database", "space_group": "Fm-3m", "cell": {"a": 9.025}, "sites": [["Zr", "4a", 0, 0, 0], ["Zr", "24d", 0, 0.25, 0.25], ["In", "4b", 0.5, 0.5, 0.5]]}}, "values": {"formation_energy_eV_per_atom": -0.067, "energy_above_hull_meV_per_atom": 82, "cohesive_energy_eV_per_atom": 5.35, "band_gap_eV": 0.0, "states_at_fermi_level_per_eV_per_atom": 1.22, "unenhanced_sommerfeld_coefficient_mJ_per_K2_per_mol_of_atoms": 2.87, "density_g_per_cm3": 6.81, "volume_Å3_per_atom": 22.97, "magnetic_order": "none", "dimensions_of_bonding": 3, "is_polar": false, "nearest_neighbours_Å": {"Zr–In": 3.19, "Zr–Zr": 3.19}, "neighbours": {"Zr1": "12 Zr at 3.19 Å [cuboctahedron]", "Zr2": "10 Zr at 3.19 Å and 2 In at 3.19 Å [cuboctahedron]", "In": "12 Zr at 3.19 Å [cuboctahedron]"}, "lowest_mixture_of_other_formulas": [{"formula": "Zr3In", "space_group": "Pm-3m", "share_of_atoms": 0.5, "formation_energy_eV_per_atom": -0.298, "structure_is_from": "the Materials Project"}, {"formula": "Zr", "share_of_atoms": 0.5}], "energy_above_that_mixture_meV_per_atom": 82}, "notes_on_the_results": {"notes": ["No lower state came from starting with parallel or opposed spins."]}, "run_times": {"relaxation_and_ground_state": ["The learned potential PET-MAD, first guess at the structure, which DFT may not use (8 atoms): 23 s on 4 vCPUs (Intel Xeon).", "r²SCAN single point, 12 runs: from 7 s (8 atoms, 6×6×6 k-mesh, light settings) to 37 s (16 atoms, 108 k-points, spin-polarised, light settings) on 4 vCPUs (AMD EPYC), summing to 2.9 min.", "r²SCAN single point (16 atoms, 108 k-points, spin-polarised, light settings): 10 s on 16 vCPUs (AMD EPYC).", "r²SCAN relaxation (8 atoms, 6×6×6 k-mesh, 4 steps): 10 s on 4 vCPUs (AMD EPYC).", "r²SCAN single point with band energies (8 atoms, 6×6×6 k-mesh, bands at 68 k-points): 12 s on 4 vCPUs (AMD EPYC).", "Together these used 17 vCPU-minutes."]}}